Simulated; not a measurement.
{"title": "Diffusion of In through PtAl₂, by Al vacancies", "series": ["Guests in PtAl₂, on the Al site", "In in intermetallic compounds, on a host atom's site"], "method": "Plane-wave PAW DFT in our DFT code, in a neutral periodic cell of the ideal crystal, of fixed size, at 0 K, with no zero-point energy or spin–orbit coupling. The learned potential PET-OMat-S 1.0 proposed starting structures, and gives none of the values. r²SCAN relaxed them with quicker settings: a 2×2×2 k-mesh, a smearing of 0.2 eV, coarser grids, larger cores for a host's late metals, and plane waves that fade out around 390 eV. r²SCAN's energies are single points at those structures, on a 6×6×6 mesh (interpolated from a coarser one) with that cutoff at 570 eV and a search for lower electronic and magnetic states, and are extrapolated from a smearing of 0.1 eV to none. PBEsol, RPBE and optB86b-vdW gave single points on the coarse mesh, with spin only where r²SCAN has moments and with those structures stretched to each one's own lattice, and take r²SCAN's correction for the mesh.", "search": "The potential found 5 forms and tried 24 paths between them. r²SCAN then made 6 relaxations, screened the saddles that could matter by single points, and made 2 climbing-image elastic bands, from bent starts. No saddle's vibrations were calculated. The search allows one vacancy, within 5.4 Å of the guest, and at most one host atom on a wrong site, so it leaves out clusters of vacancies. This is diffusion through the perfect lattice, while in a real film grain boundaries are often much faster.", "definitions": "The migration barrier is the highest saddle of the lowest path found on which the guest can travel without end, over the defect's lowest form. The pair has to travel as a whole, so the vacancy must also get round the guest, or leave it and come back. A binding energy is positive where the two attract. The activation energies are the highest saddle over the lone guest on its site, with and without the cost of making the vacancy, and hold at low temperature while few guests are paired. But where a vacancy costs less than the binding energy, most guests on these sites are paired in equilibrium, so the one with equilibrium vacancies counts from the pair, and equals the migration barrier. Clusters aren't allowed for. A guest that prefers another sort of site has to pay that difference too. A removed host atom goes to a reservoir at either of two limits. Each is where the host meets that pure element (face-centred cubic Pt; face-centred cubic Al) or, if that comes first, where the other element's vacancies cost nothing. Each method has its own limits, which are named as in r²SCAN. These are outer bounds, which ignore antisites, the host's other compounds and any that the guest would form. A relaxation volume is by how much the defect would swell a free crystal, and directions are on the conventional cell's three axes.", "known_errors": "Against measurements, the main method's activation energies with equilibrium vacancies, taken at a pure element's chemical potential or midway between the two and not at these records' narrower limits, were 51% off on average (2.25 eV, and at worst 101% too high, for Mo in MoSi₂) for 10 cases in TiC, ZrC, NbC, NiAl, MoSi₂, TiSi₂, CoSi₂ and TiN, and 9 were too high. That misses our mark for the values. The other functionals erred alike. The cell's size and the search's limits explain a part. The rest, which wasn't tested, is probably that real samples are off stoichiometry, and diffuse by clusters of defects or along boundaries. So diffusion in a real film may be many decades faster. The barrier wasn't checked apart from the other terms. In tests, a final mesh 1.6 times as dense moved 9 barriers by 0.01 eV on average (0.4% of their size, and 0.03 eV at most), and 21 vacancies' formation energies by 0.03 eV on average (1.4% of their size, and 0.13 eV at most). Cells of twice the size moved 14 barriers by 0.09 eV on average (3.0% of their size, and 0.39 eV at most), and 12 vacancies' formation energies by 0.07 eV on average (2.3% of their size, and 0.29 eV at most). VASP in our DFT code's place moved 7 barriers by 0.01 eV on average (0.3% of their size, and 0.02 eV at most), and 4 vacancies' formation energies by 0.01 eV on average (0.3% of their size, and 0.02 eV at most). The search can miss a lower path or form. Of 53 routes that a test searched again, twice as hard and with other potentials, 4 ended with a saddle or a resting form over 0.1 eV lower, and 2 with one that much higher, by up to 23% of the barrier. Binding energies are less sure in proportion. The denser mesh moved 7 of them by 0.03 eV on average (9% of their size, and 0.06 eV at most), and the larger cells moved 10 by 0.04 eV (10%, and 0.14 eV at most).", "host": {"name": "PtAl₂", "structure": "fluorite", "space_group": "Fm-3m (225)", "r²SCAN lattice constants, Å": [5.906, 5.906, 5.906], "r²SCAN bulk modulus, GPa": 141, "supercell": "96 sites, at least 11.81 Å from their images", "formation energy, eV per atom": {"r²SCAN": -0.97, "PBEsol": -0.87, "RPBE": -0.88, "optB86b-vdW": -0.88}, "r²SCAN mean Bader charges, e": {"Pt": -4.03, "Al": 2.02}, "r²SCAN chemical potentials, in eV from the pure elements'": {"Pt-rich": {"Pt": 0.0, "Al": -1.45}, "Al-rich": {"Pt": -2.9, "Al": 0.0}}}, "values": {"migration barrier, eV": {"r²SCAN": 1.02, "PBEsol": 0.93, "RPBE": 0.89, "optB86b-vdW": 0.91}, "vacancy's formation energy, eV": {"against pure Al": {"r²SCAN": 2.47, "PBEsol": 2.51, "RPBE": 2.12, "optB86b-vdW": 2.34}, "Pt-rich": {"r²SCAN": 1.02, "PBEsol": 1.21, "RPBE": 0.8, "optB86b-vdW": 1.01}, "Al-rich": {"r²SCAN": 2.47, "PBEsol": 2.51, "RPBE": 2.12, "optB86b-vdW": 2.34}}, "activation energy with equilibrium vacancies, eV": {"Pt-rich": {"r²SCAN": 1.84, "PBEsol": 1.96, "RPBE": 1.49, "optB86b-vdW": 1.73}, "Al-rich": {"r²SCAN": 3.29, "PBEsol": 3.25, "RPBE": 2.81, "optB86b-vdW": 3.06}}, "binding energy of the lowest pair, eV": {"r²SCAN": 0.2, "PBEsol": 0.18, "RPBE": 0.2, "optB86b-vdW": 0.19}, "activation energy at a fixed concentration of vacancies, eV": {"r²SCAN": 0.82, "PBEsol": 0.75, "RPBE": 0.69, "optB86b-vdW": 0.72}, "r²SCAN binding energy of a pair 5.11 Å apart, partly with the quicker settings, eV": 0.0, "the path's highest hop that moves the guest": {"in which": "the guest moves 2.64 Å", "its top over the lowest pair, eV": {"r²SCAN": 0.76, "PBEsol": 0.69, "RPBE": 0.61, "optB86b-vdW": 0.63}}, "directions": "That barrier is for travel in all three dimensions.", "agreement": "r²SCAN, PBEsol, RPBE and optB86b-vdW put the migration barrier from 0.89 to 1.02 eV, a spread of 13% of r²SCAN's value."}, "rates": {"about": "Each is log₁₀ of a rate in s⁻¹, as ν exp(−E/kT) with that functional's energy. ν is 4.5 THz, the frequency in a sine-shaped well of the limiting hop's r²SCAN height, length and mass. That leaves out the entropy and the number of equivalent hops, which can add two or more decades, and an error of 0.1 eV is 0.75 decades at 400 °C.", "one pair's passages over the highest saddle": {"100 °C": {"r²SCAN": -1.1, "PBEsol": 0.1, "RPBE": 0.7, "optB86b-vdW": 0.3}, "400 °C": {"r²SCAN": 5.0, "PBEsol": 5.7, "RPBE": 6.0, "optB86b-vdW": 5.8}, "800 °C": {"r²SCAN": 7.9, "PBEsol": 8.3, "RPBE": 8.5, "optB86b-vdW": 8.4}}}, "the lowest form, in r²SCAN": {"form": "The guest is on a site of Al, 0.16 Å from its centre. Empty site: Al (2.8 Å from the guest).", "guest's nearest atoms' distances, Å": {"Pt": [2.65, 2.65, 2.72, 2.72], "Al": [2.98, 2.98, 2.98, 2.98, 3.12]}, "guest's Bader charge, e": 0.61, "guest's Bader volume, Å³": 19.4, "guest's moment, μB": 0.0, "relaxation volume, Å³": 2.6, "atoms around the guest (x y z from it, Å)": "Pt -1.61 -1.36 1.61; Pt 1.61 -1.36 -1.61; Pt -1.52 1.67 -1.52; Pt 1.52 1.67 1.52; Al -2.98 0.15 -0.01; Al 0.01 0.15 2.98; Al -0.01 0.15 -2.98; Al 2.98 0.15 0.01; Al 0.00 3.12 0.00"}, "the highest saddle, in r²SCAN": {"on a hop in which": "an atom of Al moves 2.95 Å", "that atom's nearest atoms' distances, Å": {"Pt": [2.42, 2.42, 3.02, 3.03], "Al": [2.9, 2.91, 2.92, 2.97]}, "guest's nearest atoms' distances, Å": {"Pt": [2.65, 2.65, 2.72, 2.73], "Al": [2.98, 2.98, 2.99, 3.03, 3.12]}, "guest's Bader charge, e": 0.63, "guest's Bader volume, Å³": 19.4, "guest's moment, μB": 0.0, "relaxation volume, Å³": 3.4, "atoms around the guest (x y z from it, Å)": "Pt -1.60 -1.22 1.73; Pt 1.63 -1.33 -1.62; Pt -1.51 1.69 -1.52; Pt 1.53 1.68 1.51; Al 0.01 0.17 -2.97; Al -2.98 0.16 0.02; Al 2.99 0.16 0.01; Al 0.04 0.22 3.02; Al 0.02 3.12 -0.01"}, "path": {"about": "Energies here are r²SCAN's with the quicker settings, over form A, which is the lowest with the final ones. These hops can be repeated without end, and each round advances the guest by 2.09 Å along [0 1 1] on average.", "forms": {"A": {"energy, eV": 0.0, "form": "The guest is on a site of Al, 0.16 Å from its centre. Empty site: Al (2.8 Å from the guest)."}, "B": {"energy, eV": 0.2, "form": "The guest is on a site of Al, 0.04 Å from its centre. Empty site: Al (4.1 Å from the guest)."}}, "hops": [{"from": "A", "to": "B", "in which": "an atom of Al moves 2.95 Å", "top, eV": 1.01}, {"from": "B", "to": "A", "in which": "an atom of Al moves 2.95 Å", "top, eV": 1.01}, {"from": "A", "to": "A", "in which": "the guest moves 2.64 Å", "top, eV": 0.75}]}, "run_times": ["r²SCAN relaxation of the perfect supercell, in our DFT code (96 atoms): 54 s on 16 vCPUs (Intel Xeon).", "r²SCAN single points at the full cutoff, on the fine mesh with a search for lower electronic states, and on the coarse mesh, in our DFT code, 6 runs (95 to 96 atoms): 27 to 46 s each on one H100.", "single points in PBEsol, RPBE, optB86b-vdW, in our DFT code, 4 runs (95 to 96 atoms): 12 to 23 s each on one H100.", "relaxations of a reference crystal or molecule in each functional, in our DFT code, 8 runs (1 to 3 atoms): 6 to 25 s each on 8 vCPUs (AMD EPYC, AMD EPYC 9755, Intel Xeon 6975P-C).", "a search for forms and paths with the learned potential PET-OMat-S 1.0, which only proposes structures (95 atoms): 346 s on 8 vCPUs (AMD EPYC).", "a stretch of the search for the lowest path, which is many r²SCAN relaxations and elastic bands, in our DFT code (95 atoms): 30 s on one H100.", "a search for single sites' forms with the learned potential PET-OMat-S 1.0, which only proposes structures, 2 runs (95 to 96 atoms): 61 to 190 s each on 4 vCPUs (AMD EPYC, Intel Xeon).", "r²SCAN relaxations of one site, in our DFT code, 2 runs (95 to 96 atoms): 23 to 38 s each on 8 vCPUs (AMD EPYC, Intel Xeon 6975P-C)."]}